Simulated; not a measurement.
{"formula": "Sc4Fe7Ge6", "space_group": "Im-3m", "property": "plasma frequency and Fermi velocity", "method": {"name": "r²SCAN", "program": "The DFT code and BoltzTraP2 26.3.1", "known_error": "In our tests on 28 metals, its plasma frequencies missed the measured ones by 13% in the median and were mostly too high, most of all in the magnets Fe and FeSn, at 1.7 and 2.6 times the measured."}, "notes": ["BoltzTraP2 interpolated the bands from 220 irreducible k-points. The sums over the Fermi surface are at 300 K, without spin–orbit coupling. The plasma frequency is Drude's, unscreened. All electrons are taken to have one mean free path λ, which isn't calculated. Correlations that make electrons heavier are left out.", "These are the figures of the magnetic order that is given, and can change much with that order.", "The remaining notes are on the crystal's structure and ground state.", "r²SCAN puts the magnetic metals Cr, Fe and Co too low in energy beside many of their compounds, so one that has been made can seem unstable, most of all where that element is among its competing phases.", "r²SCAN can give a metal moments that are too large, or that the real one lacks, and can choose the wrong order."], "structure": {"cell": {"a": 7.95}, "sites": [["Sc", "8c", 0.25, 0.25, 0.25], ["Fe", "2a", 0, 0, 0], ["Fe", "12d", 0.25, 0, 0.5], ["Ge", "12e", 0.3175, 0, 0]], "relaxed_in": "r²SCAN", "starting_structure": "a guess, made by putting other elements into another crystal's structure, and relaxing or resizing it with learned potentials"}, "values": {"plasma_frequency_eV": 2.45, "rms_fermi_velocity_1e5_m_per_s": 2.38, "resistivity_times_mean_free_path_1e-16_ohm_m2": 22.2, "spin_polarisation_of_current_percent": 31}, "ground_state": {"method": "r²SCAN", "program": "dft", "energy_above_hull_meV_per_atom": 110, "magnetic_order": "ferrimagnetic"}, "notes_on_the_results": {"notes": ["The mean plasma frequency is 1.98 eV for the majority spin and 1.44 eV for the minority spin, which add in squares. In these sums the two spins have 0.31 and 0.29 states per eV and atom, with root-mean-square velocities of 2.70 and 1.99 × 10⁵ m/s. With one relaxation time, the current's spin polarisation is 31%, in favour of the majority spin."]}, "run_times": {"this_property": ["r²SCAN single point with band energies, 7 runs (17 atoms, 7×7×7 k-mesh, spin-polarised): from 9 s (bands at 20 k-points) to 58 s (bands at 320 k-points) on 16 vCPUs (AMD EPYC), summing to 3.4 min.", "BoltzTraP2, band interpolation and Boltzmann transport, 4 runs (17 atoms, 18 bands): from 8 s (104 irreducible k-points) to 11 s (220 irreducible k-points) on 4 vCPUs (AMD EPYC), summing to 41 s.", "Together these used 57 vCPU-minutes."]}}